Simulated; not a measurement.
{"formula": "ZrO2", "space_group": "Pbca", "property": "elastic stiffness", "method": {"name": "r²SCAN, from the stresses under strains of about 1% with the atoms relaxed, at 0 K", "program": "dft", "known_error": "In our tests of r²SCAN on semiconductors and insulators without moments, the bulk modulus was typically 6% from the measured one (167 crystals), and the shear modulus 4%, mostly too high (57)."}, "notes": ["The constants are the independent ones, in Voigt's notation, with x along a and y in the plane of a and b.", "The first three moduli are a polycrystal's, as Hill's means of Reuss's and Voigt's bounds, and they give the sound speeds and the Debye temperature. The hydrostatic bulk modulus is a single crystal's, in the limit of zero pressure. The minimum conductivity is Cahill's estimate of what vibrations alone would carry in the same solid fully disordered, at high temperature, and isn't the crystal's.", "An elastically stable crystal can still have unstable vibrations.", "The remaining notes are on the crystal's structure and ground state.", "A crystal with this formula and space group has been made, but this one began from another, predicted structure, and needn't have the same arrangement of atoms.", "The gap in r²SCAN is typically 20 to 30% too narrow, by our tests."], "values": {"bulk_modulus_GPa": 209, "shear_modulus_GPa": 95.0, "young_modulus_GPa": 247, "poisson_ratio": 0.3, "elastically_stable": true, "elastic_constants_GPa": {"C11": 379, "C12": 187, "C13": 168, "C22": 286, "C23": 94.7, "C33": 365, "C44": 70.7, "C55": 130, "C66": 99.3}, "density_g_per_cm3": 5.77, "hydrostatic_bulk_modulus_GPa": 203, "bulk_modulus_bounds_GPa": [203, 214], "shear_modulus_bounds_GPa": [91.2, 98.7], "universal_anisotropy_index": 0.47, "bulk_over_shear_modulus": 2.2, "young_moduli_along_x_y_z_GPa": [223, 193, 290], "linear_compressibilities_along_x_y_z_per_TPa": [0.6, 2.51, 1.81], "longitudinal_sound_speed_km_per_s": 7.62, "transverse_sound_speed_km_per_s": 4.06, "mean_sound_speed_km_per_s": 4.53, "debye_temperature_K": 592, "minimum_lattice_thermal_conductivity_W_per_m_K": 1.7}, "measured": ["Measured on ZrO2 (phase not stated): Poisson's ratio 0.31 (engineering ceramic).", "Measured on ZrO2 (phase not stated): Poisson's ratio 0.31 (298 K).", "Measured on ZrO2 (phase not stated): Young's modulus 200 GPa (structural ceramic).", "Measured on ZrO2 (phase not stated): Young's modulus 190 GPa (298 K).", "Measured: bulk modulus 290 GPa (OI).", "Measured: bulk modulus 220 GPa (high-pressure orthorhombic-I, powder, isothermal, zero-pressure value from 10-25 GPa data, derivative assumed 5, static compression).", "Measured: bulk modulus 220 GPa (orthorhombic-I, powder, isothermal, high-pressure phase, extrapolated to zero pressure, K' assumed 5, diamond anvil cell XRD).", "Measured on ZrO2 (phase not stated): density 5.8 g/cm³ (ceramic, 298 K).", "Measured on ZrO2 (baddeleyite, P21/c): density 5.89 g/cm³ (specific gravity).", "Measured on ZrO2 (phase not stated): density 6.1 g/cm³ (ceramic, hot isostatically pressed).", "Measured on ZrO2 (phase not stated): longitudinal speed of sound 7020 m/s, or 7.02 km/s (ceramic, sample density 5.70 g/cm3).", "Measured on ZrO2 (phase not stated): longitudinal speed of sound 7.02 km/s (ceramic, sample density 5.70 g/cm3).", "Measured on ZrO2 (phase not stated): longitudinal speed of sound 7020 m/s (ceramic, sample density 5.70 g/cm3).", "Measured on ZrO2 (monoclinic, P21/c): shear modulus 97 GPa (polycrystal, extrapolated to zero porosity).", "Measured on ZrO2 (monoclinic, P21/c): shear modulus 96.3 GPa (polycrystal, 298 K).", "Measured on ZrO2 (phase not stated): transverse speed of sound 3660 m/s (ceramic, sample density 5.70 g/cm3)."], "structure": {"cell": {"a": 5.206, "b": 5.327, "c": 10.224}, "sites": [["Zr", "8c", 0.0413, 0.1583, 0.1381], ["O", "8c", 0.1721, 0.6636, 0.5322], ["O", "8c", 0.2481, 0.5877, 0.7751]], "relaxed_in": "r²SCAN", "starting_structure": "a calculated one from the Alexandria database"}, "ground_state": {"method": "r²SCAN", "program": "dft", "energy_above_hull_meV_per_atom": 9, "magnetic_order": "none"}, "notes_on_the_results": {"notes": ["The remaining notes are on the crystal's structure and ground state.", "The crystal lies 9 meV per atom above another structure of this formula, a measured one (COD 2300296) in space group P2_1/c."]}, "run_times": {"this_property": ["r²SCAN relaxation in a fixed cell for the elastic constants, 7 runs (24 atoms, 64 k-points): from 7 s (1 step) to 19 s (5 steps) on 16 vCPUs (AMD EPYC), summing to 1.8 min."]}}